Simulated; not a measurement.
{"formula": "C4H2N2O2STl2", "space_group": "P2_1/c", "property": "relaxed structure and formation energy", "method": {"name": "r²SCAN+rVV10", "program": "our DFT code", "known_error": "On molecular and organic crystals with hydrogen in our tests, none with a Hubbard U, it put 14 formation energies 0.1 eV per atom below their measured enthalpies, and made volumes 5% too small, on average. Its competing phases and elements may have used any of our builds. Put on one zero, their energies agreed within 0.13 meV per atom in nine of ten, but about one magnetic run in fifty ended in another state."}, "notes": ["The values with spin–orbit coupling rest on a further run, with no atom moved. All the others leave it out. In our tests on six compounds, our DFT code and VASP differed by 0.01 eV per atom on average in the coupling's effect on the formation energy.", "The hull is built from a list of measured and predicted phases of these elements, in the same method. Most of those were relaxed by a learned potential and then loosely by DFT, which in a few left the potential's cell as it was.", "Without spin–orbit coupling, which lowers free atoms of Tl, Pb, Bi and Po, the cohesive energy is too high.", "An organic compound can lie far above the hull and still keep, since its bonds change only over high barriers.", "The groups are judged by their atoms' distances, and leave out bonds to metals.", "A label such as Tl1 counts that element's sites, in the structure's order.", "The formation energy is relative to hcp Tl, graphite, O₂ molecules, N₂ molecules, H₂ molecules and orthorhombic S₈.", "Our list of phases has no other structure of this formula, so none was compared.", "The gap in r²SCAN+rVV10 is typically 20 to 30% too narrow, by our tests.", "With spin–orbit coupling a gap in r²SCAN+rVV10 is usually too narrow, so it needn't be nearer the real one than the gap without."], "caution": "Some of these results are doubtful; see the notes after them.", "values": {"formation_energy_eV_per_atom": -0.417, "energy_above_hull_meV_per_atom": 117, "cohesive_energy_eV_per_atom": 4.92, "band_gap_eV": 2.59, "gap_is_direct": false, "least_direct_gap_eV": 2.77, "density_g_per_cm3": 5.12, "volume_Å3_per_atom": 13.73, "magnetic_order": "none", "formation_energy_with_spin_orbit_eV_per_atom": -0.391, "band_gap_with_spin_orbit_eV": 2.47, "least_direct_gap_with_spin_orbit_eV": 2.64, "covalent_groups_of_non_metals_per_formula_unit": {"C4H2N2O2S": 1}, "dimensions_of_bonding": 3, "is_polar": false, "nearest_neighbours_Å": {"N–H": 1.03, "C–H": 1.08, "C–O": 1.26, "C–N": 1.32, "C–S": 1.73, "Tl–O": 2.76, "Tl–N": 2.8}, "neighbours": {"Tl1": "4 O at 2.76 to 3.23 Å and 2 S at 3.01 and 3.19 Å", "Tl2": "2 N at 2.80 and 2.85 Å, 3 O (1 at 2.82, 1 at 2.97 and 1 at 3.27 Å) and 2 S at 3.20 and 3.31 Å [1 more S at 3.56 Å]", "C1 and C4": "1 O at 1.26 to 1.28 Å, 1 N at 1.38 to 1.39 Å and 1 C at 1.40 Å", "C2": "1 H at 1.08 Å and 2 C at 1.40 Å (C–C–C 121°)", "C3": "2 N at 1.32 and 1.36 Å (122° apart) and 1 S at 1.73 Å", "O1": "1 C at 1.28 Å and 2 Tl at 2.76 and 2.90 Å", "O2": "1 C at 1.26 Å and 4 Tl at 2.82 to 3.23 Å", "N1": "1 H at 1.03 Å and 2 C at 1.36 and 1.39 Å (C–N–C 122°)", "N2": "2 C at 1.32 and 1.38 Å (120° apart) and 2 Tl at 2.80 and 2.85 Å", "H1": "1 N at 1.03 Å, facing 1 O at 1.79 Å (N–H···O 169°)", "H2": "1 C at 1.08 Å", "S": "1 C at 1.73 Å and 4 Tl at 3.01 to 3.31 Å"}, "shortest_distances_of_other_pairs_Å": {"Tl–C": 3.31, "Tl–Tl": 3.76}, "lowest_mixture_of_other_formulas": [{"formula": "C3H3O3N3", "space_group": "C2/c", "share_of_atoms": 0.615, "formation_energy_eV_per_atom": -0.711, "structure_is_from": "the Materials Project"}, {"formula": "Tl2S", "space_group": "P3", "share_of_atoms": 0.231, "formation_energy_eV_per_atom": -0.418, "structure_is_from": "the Materials Project"}, {"formula": "C", "share_of_atoms": 0.154}], "energy_above_that_mixture_meV_per_atom": 117}, "measured": ["Measured at 300 K: a = 3.865 Å, b = 12.802 Å, c = 15.114 Å and β = 97.49° (Golovnev and Molokeev, Journal of Structural Chemistry, 2014; COD 1529225). The relaxed volume is 3.7% smaller. In the measured cell, the relaxed fractional coordinates put every atom within 0.22 Å of its measured place. One C atom's nearest C in the measured crystal lies at 1.34 Å, and in the relaxed one those two lie 1.40 Å apart. One C atom's nearest N in the measured crystal lies at 1.36 Å, and in the relaxed one those two lie 1.39 Å apart. Either the calculation or the measurement may be at fault, since published coordinates are often much less sure than the cell.", "Measured: volume 14.26 Å³/atom (300 K, diffraction)."], "structure": {"cell": {"a": 3.756, "b": 12.748, "c": 15.081, "beta": 98.45}, "sites": [["Tl", "4e", 0.0665, 0.1721, 0.0581], ["Tl", "4e", 0.0719, 0.0971, 0.3996], ["C", "4e", 0.4115, 0.5241, 0.2961], ["C", "4e", 0.4342, 0.0515, 0.8644], ["C", "4e", 0.4466, 0.6033, 0.8044], ["C", "4e", 0.4854, 0.6561, 0.6527], ["O", "4e", 0.3262, 0.6198, 0.3072], ["O", "4e", 0.4578, 0.7305, 0.5966], ["N", "4e", 0.4328, 0.6786, 0.7402], ["N", "4e", 0.4844, 0.0042, 0.7123], ["H", "4e", 0.3872, 0.7556, 0.7566], ["H", "4e", 0.3753, 0.0306, 0.9302], ["S", "4e", 0.3775, 0.638, 0.9113]], "relaxed_in": "r²SCAN+rVV10", "before_relaxation": {"source": "a measured one from the Crystallography Open Database", "space_group": "P2_1/c", "cell": {"a": 3.865, "b": 12.802, "c": 15.114, "beta": 97.49}, "sites": [["Tl", "4e", 0.0556, 0.1744, 0.0578], ["Tl", "4e", 0.0618, 0.0947, 0.3979], ["C", "4e", 0.4044, 0.523, 0.3066], ["C", "4e", 0.4346, 0.0522, 0.8688], ["C", "4e", 0.4642, 0.6011, 0.8011], ["C", "4e", 0.4869, 0.6497, 0.6564], ["O", "4e", 0.3413, 0.62, 0.3077], ["O", "4e", 0.463, 0.7242, 0.6014], ["N", "4e", 0.4347, 0.6759, 0.7411], ["N", "4e", 0.4616, 0.0019, 0.7216], ["H", "4e", 0.3904, 0.7399, 0.7521], ["H", "4e", 0.4131, 0.035, 0.9284], ["S", "4e", 0.397, 0.636, 0.9098]]}}, "notes_on_the_results": {"notes": ["DFT reaches this structure both by itself and after a learned potential has taken the relaxation's first steps. No distortion of lower symmetry was looked for, except any that an order of spins or orbitals brings, so the crystal may be unstable against one.", "Through its 4 O and 2 S, Tl1 shares faces with 3 Tl, an edge with 1 Tl, and corners with 5 Tl (Tl–O/S–Tl 120 to 160°). Through its 3 O, 2 N and 2 S, Tl2 shares a face with 1 Tl, edges with 4 Tl, and corners with 5 Tl. That count leaves out C.", "The relaxed crystal is itself among the listed phases, and the Materials Project or the COD lists a sample in its space group.", "No moments survive from a start with parallel spins.", "The band gap is indirect, from a point near k = (0, 0.4, 0) to the zone-boundary point k = (0.5, 0, 0). The least direct gap lies at the zone-boundary point k = (0.5, 0, 0). Here k is in the reciprocal axes of the conventional cell.", "Its band edges weren't searched for again with spin–orbit coupling, so its gap with that may be too wide."]}, "run_times": {"relaxation_and_ground_state": ["The learned potential PET-MAD, first guess at the structure, which DFT may not use (52 atoms): 28 s on 4 vCPUs (AMD EPYC).", "Our DFT code, r²SCAN+rVV10 single point, 3 runs (52 atoms): from 7 s (8 k-points) to 23 s (20 k-points, spin-polarised) on 16 vCPUs (AMD EPYC), summing to 47 s.", "Our DFT code, r²SCAN+rVV10 relaxation, 4 runs (52 atoms): from 13 s (8 k-points, 4 steps) to 37 s (12 k-points, 11 steps) on 16 vCPUs (AMD EPYC), summing to 97 s.", "Our DFT code, r²SCAN+rVV10 single point with band energies, 3 runs (52 atoms, 20 k-points): from 24 s (bands at 31 k-points) to 33 s (bands at 69 k-points) on 16 vCPUs (AMD EPYC), summing to 81 s.", "Our DFT code, r²SCAN+rVV10+SOC single point with band energies (52 atoms, 8 k-points, bands at 12 k-points): 36 s on 16 vCPUs (AMD EPYC).", "Together these used 71 vCPU-minutes."]}}